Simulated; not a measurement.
{"formula": "CsPd2F5", "space_group": "Imma", "property": "refractive index and optical absorption", "method": {"name": "r²SCAN by independent particles, moved to HSE06's gap, without excitons, local fields, phonons or spin–orbit coupling", "program": "dft", "known_error": "We have no test on magnets, and in our tests on 54 other crystals with direct gaps over 1.2 eV, it missed the refractive index measured below the gap by 3% on average."}, "notes": ["The onsets share the error of HSE06's gap. In our one test on a magnet of a 4d or 5d metal HSE06's gap was about 2 eV wider than the measured one, and in 44 magnetic insulators of 3d metals it missed by 0.7 eV on average.", "The remaining notes are on the crystal's structure and ground state.", "r²SCAN can choose the wrong magnetic order, or give one to a crystal that really has none."], "caution": "Some of these results are doubtful; see the notes after them.", "structure": {"cell": {"a": 6.47, "b": 7.925, "c": 10.732}, "sites": [["Cs", "4e", 0, 0.25, 0.6105], ["Pd", "4a", 0, 0, 0], ["Pd", "4c", 0.25, 0.25, 0.25], ["F", "4e", 0, 0.25, 0.9174], ["F", "16j", 0.2542, 0.0736, 0.1204]], "relaxed_in": "r²SCAN", "starting_structure": "a measured one from the Crystallography Open Database"}, "values": {"refractive_index_at_long_wavelengths": 1.78, "electronic_permittivity": 3.15, "refractive_index_at_589_nm": 1.85, "refractive_index_at_589_nm_by_polarisation": {"along a": 1.78, "along b": 1.89, "along c": 1.87}, "birefringence_at_long_wavelengths": 0.094, "birefringence_at_589_nm": 0.109, "abbe_number": null, "onset_of_direct_absorption_at_1_per_μm_eV": 2.76, "onset_above_band_gap_eV": 0.14, "onset_of_direct_absorption_at_10_per_μm_eV": 3.8, "direct_absorption_at_589_nm_per_μm": 0, "efficiency_of_an_ideal_solar_cell_0.5_μm_thick_by_direct_absorption_percent": 7.0}, "ground_state": {"method": "r²SCAN", "program": "dft", "energy_above_hull_meV_per_atom": 0, "magnetic_order": "antiferromagnetic"}, "notes_on_the_results": {"notes": ["Every transition is moved up by 1.67 eV, which makes the least direct gap 2.66 eV, as in HSE06. The band gap in HSE06 is 2.63 eV, and without phonons nothing is absorbed between the two.", "The transition across r²SCAN's least direct gap, at Γ, is forbidden or nearly so: its Kane energy 2|p|²/m is under 0.01 eV. No transition at that point up to 3.0 eV higher has a mean Kane energy of 1 eV.", "Some polarisation reaches 1 per μm at 2.75 eV, and at 3.04 eV all of them do, a spread of 0.29 eV. By axis, it is first reached at 2.75 eV along a, 3.04 eV along b and 2.75 eV along c.", "Up to 10 eV, the mean ε₂, smoothed, has peaks of 3.2 at 4.2 eV, 3.4 at 7.3 eV and 3.7 at 7.9 eV.", "The mean index rises by 0.0777 from 656 to 486 nm, for an Abbe number of 10.9, which doesn't count, since the crystal absorbs at or near those wavelengths.", "Sunlight (AM1.5G) offers 4.7 mA/cm² above the band gap of 2.63 eV, of which a film 500 nm thick on a mirror, with no reflection at its front, absorbs 3.3. With only the radiative loss of a perfect absorber with that gap, a film's efficiency would be 7.0%. That is as uncertain as the absorption near the edge.", "The shift exceeds the gap that it corrects, so the strength of the absorption near the edge is uncertain. Where that absorption is strong, the index is uncertain too, even at long wavelengths. In a magnet one shift for all transitions is crude, and those within an ion's own shell, which colour many such crystals, are missing.", "The remaining notes are on the crystal's structure and ground state.", "Without a U, the gap in r²SCAN of a compound with moments on an open d shell can be several times too narrow."]}, "run_times": {"this_property": ["HSE06 single point with band energies (16 atoms, 32 k-points, bands at 1 k-point, spin-polarised): 70 s on 16 vCPUs (AMD EPYC).", "r²SCAN single point with independent-particle optics, 2 runs (16 atoms, 144 k-points, spin-polarised): 35 s (1 k-point for the optics, 42 empty bands) and 6.6 min (76 empty bands) on 16 vCPUs (AMD EPYC).", "Together these used 2.2 vCPU-hours."]}}